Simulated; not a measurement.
{"formula": "VRhAs", "space_group": "P-62m", "property": "plasma frequency and Fermi velocity", "method": {"name": "r²SCAN", "program": "The DFT code and BoltzTraP2 26.3.1", "known_error": "In our tests on 28 metals, its plasma frequencies missed the measured ones by 13% in the median and were mostly too high, most of all in the magnets Fe and FeSn, at 1.7 and 2.6 times the measured."}, "notes": ["BoltzTraP2 interpolated the bands from 369 irreducible k-points. The sums over the Fermi surface are at 300 K, without spin–orbit coupling, averaged over magnetic domains. The plasma frequency is Drude's, unscreened. All electrons are taken to have one mean free path λ, which isn't calculated. Correlations that make electrons heavier are left out.", "These are the figures of the magnetic order that is given, and can change much with that order.", "The remaining notes are on the crystal's structure and ground state.", "r²SCAN can give a metal moments that are too large, or that the real one lacks, and can choose the wrong order.", "r²SCAN's large moments on V made several metals' volumes over 5% too large in our tests."], "caution": "Some of these results are doubtful; see the notes after them.", "structure": {"cell": {"a": 6.342, "c": 3.802}, "sites": [["V", "3f", 0.412, 0, 0], ["Rh", "3g", 0.7443, 0, 0.5], ["As", "1a", 0, 0, 0], ["As", "2d", "1/3", "2/3", 0.5]], "relaxed_in": "r²SCAN", "starting_structure": "a calculated one from the Open Quantum Materials Database"}, "values": {"plasma_frequency_eV": 0.33, "rms_fermi_velocity_1e5_m_per_s": 0.84, "resistivity_times_mean_free_path_1e-16_ohm_m2": 401, "lowest_plasma_frequency_eV": 0.32, "highest_plasma_frequency_eV": 0.34, "resistivity_times_mean_free_path_along_best_axis_1e-16_ohm_m2": 382, "resistivity_times_mean_free_path_along_worst_axis_1e-16_ohm_m2": 444}, "ground_state": {"method": "r²SCAN", "program": "dft", "energy_above_hull_meV_per_atom": 32, "magnetic_order": "antiferromagnetic"}, "notes_on_the_results": {"notes": ["The plasma frequency is 0.34 eV in the ab plane and 0.32 along c, with a root mean square of 0.33. On their own k-mesh, these sums have 0.087 states per eV and atom at the Fermi level.", "The resistivity times λ is 382 × 10⁻¹⁶ Ω m² in the ab plane and 444 along c, with a harmonic mean of 401.", "In this method it has few carriers, whose number rests on a slight overlap of the bands, so these figures are only rough.", "The remaining notes are on the crystal's structure and ground state.", "The crystal lies 32 meV per atom above another structure of this formula, one from the Materials Project in space group Pnma.", "A non-collinear magnetic order, of which none was calculated, is likely to be lower.", "In its magnetic order, a distortion strains the crystal by up to 0.2% and shifts atoms by up to 0.03 Å, which is averaged out in the structure that is given.", "The ground state's bands, in r²SCAN, touch or overlap only slightly, and that functional can close a real gap."]}, "run_times": {"this_property": ["r²SCAN single point with band energies, 5 runs (18 atoms, 384 k-points, spin-polarised): from 64 s (bands at 58 k-points) to 3.0 min (bands at 320 k-points) on 16 vCPUs, summing to 11 min.", "BoltzTraP2, band interpolation and Boltzmann transport, 3 runs (18 atoms, 18 bands): from 6 s (58 irreducible k-points) to 7 s (369 irreducible k-points) on 4 vCPUs (Intel Xeon), summing to 20 s.", "Together these used 2.8 vCPU-hours."]}}